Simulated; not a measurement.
{"formula": "Tl3Ac3US8", "space_group": "R-3m", "property": "effective masses", "method": {"name": "r²SCAN+rVV10 without spin–orbit coupling or phonons, as the bare bands' conductivity masses, averaged over each edge's carriers at 300 K", "program": "The DFT code and BoltzTraP2 26.3.1", "known_error": "We have no test on magnets or on f bands, whose masses depend strongly on the functional."}, "notes": ["A carrier's mass is the harmonic mean over directions.", "The distance to the next band is the least at one k-point, among the states within 0.1 eV of the edge.", "The masses are averaged over magnetic domains.", "A density-of-states mass is that of one band with both spins which would hold as many carriers.", "The moments are held in their order, which a real crystal may have lost at 300 K. Another order, even of nearly the same energy, can halve or double a heavy mass.", "In reality an actinide's 5f bands are much changed by spin–orbit coupling and by correlation, which are left out, so the figures for any edge that is made of them are only a rough guide.", "Coordinates of k are in the reciprocal axes of the conventional cell.", "The remaining notes are on the crystal's structure and ground state.", "A partly filled 5f shell has several states in r²SCAN, and a calculation can end in one that is up to 0.1 eV per atom above the lowest, with another gap and another ranking of the magnetic orders.", "The ground state's moments on uranium are the spins alone, without the orbital moments that spin–orbit coupling brings. The real moments on uranium, and their order, may be quite different, or they may vanish.", "r²SCAN puts the filled 5f levels of uranium too high and the empty ones too low, so the real gap may be much wider than r²SCAN's.", "r²SCAN+rVV10 can choose the wrong magnetic order, or give one to a crystal that really has none."], "caution": "Some of these results are doubtful; see the notes after them.", "values": {"electron_mass_mₑ": 3.0, "electron_masses_by_direction_mₑ": {"in the ab plane": 2.0, "along c": 35}, "electron_density_of_states_mass_mₑ": 2.4, "effective_density_of_conduction_states_at_300_K_per_cm3": 9e+19, "conduction_bottom_at": "zone-boundary point k = (0.5, 0, 0.5)", "distance_to_the_next_conduction_band_of_its_spin_eV": 0.16, "distance_to_the_conduction_bottom_of_the_other_spin_eV": 0.81, "hole_mass_mₑ": 2.8, "hole_masses_by_direction_mₑ": {"in the ab plane": 2.1, "along c": 8.0}, "hole_density_of_states_mass_mₑ": 1.6, "effective_density_of_valence_states_at_300_K_per_cm3": 4.9e+19, "valence_top_at": "zone-boundary point k = (0, 0, 1.5)", "distance_to_the_next_valence_band_of_its_spin_eV": 0.25, "distance_to_the_valence_top_of_the_other_spin_eV": 0.89}, "structure": {"cell": {"a": 8.686, "c": 21.983}, "sites": [["Tl", "9d", 0.5, 0, 0.5], ["Ac", "9e", 0.5, 0, 0], ["U", "3a", 0, 0, 0], ["S", "6c", 0, 0, 0.2616], ["S", "18h", 0.1537, 0.8463, 0.0669]], "relaxed_in": "r²SCAN+rVV10", "starting_structure": "a calculated one from the Alexandria database"}, "ground_state": {"method": "r²SCAN+rVV10", "program": "dft", "energy_above_hull_meV_per_atom": 99, "magnetic_order": "ferromagnetic"}, "notes_on_the_results": {"notes": ["The gap of these bands, 0.60 eV, is well under HSE06's, 2.32, so their edges may be other states than the real ones, or have other shapes.", "The remaining notes are on the crystal's structure and ground state.", "A distortion to a lower symmetry strains the crystal by up to 0.2% and shifts atoms by up to 0.01 Å, which is averaged out in the structure that is given."]}, "run_times": {"this_property": ["r²SCAN+rVV10 single point with band energies, 5 runs (15 atoms, 96 k-points, spin-polarised): from 3.3 min (bands at 148 k-points) to 6.1 min (bands at 320 k-points) on 16 vCPUs (Intel Xeon), summing to 22 min.", "BoltzTraP2, band interpolation and Boltzmann transport (15 atoms, 5 bands, 427 irreducible k-points): 5 s on 4 vCPUs (AMD EPYC).", "Together these used 5.9 vCPU-hours."]}}